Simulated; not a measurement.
{"formula": "FrPbI2Br", "space_group": "P4/mmm", "property": "refractive index and optical absorption", "method": {"name": "r²SCAN+rVV10 by independent particles, moved to HSE06's gap, without excitons, local fields, phonons or spin–orbit coupling", "program": "dft", "known_error": "In our tests on 54 crystals with direct gaps over 1.2 eV, it missed the refractive index measured below the gap by 3% on average, while Abbe numbers were about a quarter too high, and absorption near the edge was often only half the measured."}, "notes": ["If p, d or f levels of Pb and I form a band edge, spin–orbit coupling mixes them, which can shrink the spread between polarisations.", "The onsets share the error of HSE06's gap. In our tests on 56 compounds of Tl, Pb or Bi, HSE06 without spin–orbit coupling missed the measured gap by 0.5 eV on average, and was usually too wide.", "If this is a halide perovskite, its gap with the coupling is far too narrow: in our tests by 0.5 eV with germanium, and in static cubic cells by 1.1 to 2.1 with tin and 1.5 with lead.", "The remaining notes are on the crystal's structure and ground state.", "Nearly all the compounds of Fr from which the hull is built are copies of like elements' compounds, so a missing competing phase is likelier than usual.", "Without spin–orbit coupling, the gap in r²SCAN+rVV10 of a compound of Pb, Bi or Po can be far wider than the real one, as it is in PbTe and Bi₂Te₃.", "With spin–orbit coupling a gap in r²SCAN+rVV10 is usually too narrow, so it needn't be nearer the real one than the gap without."], "caution": "Some of these results are doubtful; see the notes after them.", "values": {"refractive_index_at_long_wavelengths": 2.26, "electronic_permittivity": 5.13, "refractive_index_at_589_nm": 2.64, "refractive_index_at_589_nm_by_polarisation": {"across c": 2.75, "along c": 2.4}, "birefringence_at_long_wavelengths": 0.184, "birefringence_at_589_nm": 0.346, "abbe_number": null, "onset_of_direct_absorption_at_1_per_μm_eV": 1.87, "onset_above_band_gap_eV": 0.05, "onset_of_direct_absorption_at_10_per_μm_eV": 2.62, "direct_absorption_at_589_nm_per_μm": 3.0, "efficiency_of_an_ideal_solar_cell_0.5_μm_thick_by_direct_absorption_percent": 24.2}, "structure": {"cell": {"a": 6.292, "c": 5.876}, "sites": [["Fr", "1a", 0, 0, 0], ["Pb", "1d", 0.5, 0.5, 0.5], ["I", "2e", 0, 0.5, 0.5], ["Br", "1c", 0.5, 0.5, 0]], "relaxed_in": "r²SCAN+rVV10", "starting_structure": "a guess, made by putting other elements into another crystal's structure, with its cell estimated from like compounds, by learned potentials and a fit to DFT's volumes"}, "ground_state": {"method": "r²SCAN+rVV10", "program": "dft", "energy_above_hull_meV_per_atom": 37, "magnetic_order": "none"}, "notes_on_the_results": {"notes": ["Every transition is moved up by 0.20 eV, which makes the least direct gap 1.82 eV, as in HSE06. That is also its band gap.", "The transition across r²SCAN+rVV10's least direct gap, at A, is allowed: its Kane energy 2|p|²/m is 8.00 eV, as a mean over polarisations (12 across c and 0.00 along c). That is summed over the 2 transitions within about 0.03 eV of the lowest.", "Some polarisation reaches 1 per μm at 1.85 eV, and at 2.09 eV all of them do, a spread of 0.24 eV. By axis, it is first reached at 1.85 eV across c and 2.09 eV along c.", "Up to 9 eV, the mean ε₂, smoothed by 0.1 eV, has peaks of 6.1 at 3.7 eV and 5.5 at 7.3 eV.", "Light of 589 nm lies above the direct gap, so the index there is the real part of a complex one, which we haven't tested and which can change fast with the wavelength. The mean index rises by 0.1955 from 656 to 486 nm, for an Abbe number of 8.4, which doesn't count, since the crystal absorbs at or near those wavelengths.", "Sunlight (AM1.5G) offers 19.1 mA/cm² above the band gap of 1.82 eV, of which a film 500 nm thick on a mirror, with no reflection at its front, absorbs 17.3. With only the radiative loss of a perfect absorber with that gap, a film's efficiency would be 24.2%.", "Spin–orbit coupling, which is left out, narrows the least direct gap by 1.27 eV, and may move the onsets by as much. The absorption at 589 nm could then be much stronger. A solar cell's efficiency could be far from this one."]}, "run_times": {"this_property": ["HSE06 single point with band energies (5 atoms, 36 k-points, bands at 3 k-points): 17 s on 16 vCPUs (Intel Xeon).", "r²SCAN+rVV10 single point with independent-particle optics, 2 runs (5 atoms, 5×5×5 k-mesh): 28 s (1 k-point for the optics, 13 empty bands) and 2.4 min (39 empty bands, k·p interpolation between the k-points) on 4 vCPUs (Intel Xeon).", "Together these used 16 vCPU-minutes."]}}